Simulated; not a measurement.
{"fragment": "Al(CH3)2", "formula": "AlC2H6", "covered_by": "F*, 21 in the cell, or 15.0 a nm²", "face": "Al₃Ti(110)", "about": "Part of a network of reactions for the thermal atomic layer deposition of Al3Ti on itself. The slab was cut from the crystal at rev-vdW-DF2's lattice (a = 3.833, c = 8.610 Å), and is 8.1 Å thick, with its lowest 57% of atoms held and Al outermost. In rev-vdW-DF2 it had the lowest surface energy of 23 endings of 9 low-index faces that aren't polar, each in its smallest cell, at chemical potentials midway between those of the film's equilibria with its two neighbouring solids. In rev-vdW-DF2's tests of this slab with Cl, CO and an adatom, a finer k-mesh than the energies' moved an energy of adsorption by up to 0.03 eV (1.9%), a wider cell (where the site was the same) by 0.007 eV (0.5%), and more held layers by 0.07 eV (4.5%), where the percentages are of those energies' mean size.", "method": "Plane-wave PAW DFT in our DFT code. rev-vdW-DF2 made the structures and vibrations, from starts that learned potentials proposed, and r²SCAN+rVV10, optB88-vdW and RPBE are single points on those structures. optB88-vdW is close kin to rev-vdW-DF2, so their agreement shows little. RPBE has no dispersion, so it binds large fragments too weakly, to the slab and to each other. A star marks what is adsorbed. Energies are electronic, with no zero-point energy unless they say so. PET-MAD ran with D3 dispersion. The slab is Al66Ti18, with its lowest 48 atoms held, in a cell of 1.40 nm² by 27.5 Å, with a dipole correction. Its k-mesh is 2×2 shifted for structures and 3×3 shifted for energies, which are extrapolated from a Gaussian smearing of 0.2 eV. Each energy had a search for lower electronic states. rev-vdW-DF2's also tested for a magnet, and the other methods have spin only where it found one. In a bond or a structure the slab's atoms are marked (s) and the layer's (l), and z is from the slab's highest atom under the layer alone. Atoms count as bonded within 1.22 times the sum of their covalent radii plus 0.1 Å, and hollows of different stacking aren't told apart. Wavenumbers are with the slab held still, so by the reduced mass the stretch of a bond to one of its atoms is too low, by up to about half where that atom is much the lighter. The layer is held still too, so the stretch of a heavy atom's bond to one of its light atoms can be several times too low. The layer's copies are spectators, and whatever the equation names is added to them. Every structure has that same count, which stay whole on the slab but are arranged anew, and its energy is taken against the layer alone, as its own search arranged it, which needn't be the lowest way. What is added can squeeze the spectators into the rest of a small cell, which can cost more than on a wide face at this coverage. Only a metal atom that is added, bare or in a complex, may bond to spectators, and not if one of its ligands is their like. Any other bond to one counts as another species, and so as another step. Whether such a layer would form, or last at a process's temperature, isn't tested here.", "the_layer_alone_in_rev-vdW-DF2": {"copies_by_their_bonds": {"F to 2 Al": 16, "F to 1 Al and 1 Ti": 4, "F to 2 Al and 1 Ti": 1}, "it_rebuilds_the_face": "It moves atoms of the slab by up to about 1.3 Å."}, "known_errors": ["Against 9 binding energies of H, O and small molecules on Ru, Rh and Ir, derived from measurements, the mean absolute error was 0.33 eV (29% of the mean size) in rev-vdW-DF2, 0.49 (43%) in r²SCAN+rVV10, 0.33 (29%) in optB88-vdW and 0.29 (25%) in RPBE. In rev-vdW-DF2, all of them were too strong. RPBE's error is mostly that of NH₃ and two alkanes, which it binds too weakly or not at all. In rev-vdW-DF2, 7 differences between them of over 0.2 eV (0.61 on average) were 25% off, and 100% had the right sign. So rev-vdW-DF2 missed our pass mark (0.2 eV and 25%, with differences under 50% off and 85% right in sign). Trends between faces are barely tested. No measured case had a halogen, a precursor or a large ligand, or was on Mo or a compound.", "In all 26 whole reactions that were checked against tabulated enthalpies (of metal halides, carbonyls and RuO₄), all four methods put the way from the gaseous precursor to the film too far uphill, by a mean 1.6 to 1.9 eV a molecule (47% to 57% of the mean size). Their spread doesn't show this error, and how it's shared among the steps is unknown.", "That check is of clean faces. Among spectators only two values were checked, water's binding among O on Ru and CO's barrier to burning among O on Rh (with 0.44 of a layer, against the measured 0.5), and the mean absolute error was 0.18 eV (20% of the mean size) in rev-vdW-DF2, 0.33 (37%) in r²SCAN+rVV10, 0.18 (21%) in optB88-vdW and 0.27 (30%) in RPBE. These are too few for a pass.", "A lower arrangement may exist. A fragment that is no step's reactant has seldom had such a start.", "Of 161 random states and tops on covered faces, a search twice as long from another seed found one lower by over 0.1 eV for 29 (18%), by 1.12 eV at most, and only a higher one for 25. It found one for 1 of the 2 that had none.", "In 14 random cases with no spin in the narrower cells, VASP's r²SCAN+rVV10 gave the saddles' heights over their two ends within 0.008 eV of this program's on average (1.0% of their mean size), and 0.04 eV at worst."], "search": "The learned potential PET-MAD relaxed 124 starts, and then 96 changes to the lowest. Some were set aside, as one of the slab's atoms left its site (24 starts); it broke up (1 start). Another learned potential relaxed the lowest again. DFT relaxed 5 of the proposed structures.", "reaction": "Al(solid) + 2 CH4(g) → Al(CH3)2* + H2(g)", "its_energy_eV": {"covered": {"rev-vdW-DF2": -0.07, "r²SCAN+rVV10": -0.08, "optB88-vdW": -0.31, "RPBE": 0.36, "range": "0.67 eV, 327% of their mean size (0.24 eV without RPBE)", "signs": "differ, but only by RPBE's"}}, "in_rev-vdW-DF2": {"bonded": "no bond to the slab; Al to a spectator's F (×2)", "bonds_to_the_slab_Å": "none, and the nearest contact is 3.43 Å", "own_bonds_Å": {"Al1–C2": 1.95, "C2–H3": 1.1, "C2–H4": 1.1, "C2–H5": 1.1, "Al1–C6": 1.95, "C6–H7": 1.1, "C6–H8": 1.1, "C6–H9": 1.1}, "bader_charge_e": 0.93, "bader_charges_e": {"Al1": 2.39, "C2": -0.72, "H3": 0.0, "H4": -0.0, "H5": -0.01, "C6": -0.72, "H7": 0.01, "H8": -0.01, "H9": -0.01}, "work_function_eV": {"the_layer_alone": 4.83, "with_it": 4.78}, "wavenumbers_cm-1": "52 87 100 110 123 166 179 294 308 578 596 617 692 711 721 1199 1200 1401 1405 1410 1412 2932 2934 2999 3001 3009 3013", "to_the_nearest_spectators_Å": ["Al1–F(l) 1.84", "Al1–F(l) 1.86", "H7–F(l) 2.60"], "structure_Å": "Al1 0.00 0.00 2.68; C2 1.69 -0.35 3.59; H3 1.99 -1.41 3.49; H4 2.51 0.25 3.19; H5 1.62 -0.14 4.67; C6 -1.77 -0.01 3.50; H7 -2.49 0.62 2.96; H8 -2.20 -1.03 3.53; H9 -1.72 0.35 4.54; F(l) -0.07 -0.96 1.12; F(l) 0.16 1.61 1.77; F(l) -3.21 -0.42 0.69"}, "notes": ["So that value says nothing of the layer's effect, and isn't given."], "notes_on_the_results": {"doubts": ["Al(CH3)2*, with the layer, moves an atom of the slab by about 1.72 Å, so it doesn't simply lie on the face as that was cut."]}, "run_times": ["a search for a fragment's layers with the learned potential PET-MAD (114 atoms): 4,804 s on 16 vCPUs (AMD EPYC).", "anneals by molecular dynamics, and relaxations with a learned potential, and not DFT (105 atoms): 137 s on one shared H100.", "relaxations with a learned potential, and not DFT, 2 runs (105 to 114 atoms): 2 to 3 s each on one shared H100.", "rev-vdW-DF2 relaxation of a slab in our DFT code, 10 runs (105 to 114 atoms): 75 to 456 s each on 16 vCPUs (AMD EPYC, Intel Xeon).", "rev-vdW-DF2 single point on a slab in our DFT code, with a search for lower electronic states, 4 runs (105 to 114 atoms): 20 to 433 s each on 16 vCPUs (AMD EPYC, Intel Xeon).", "a search for a fragment's poses with the learned potential PET-MAD (93 atoms): 332 s on 16 vCPUs (AMD EPYC).", "a search for a fragment's poses among spectators with the learned potential PET-MAD (114 atoms): 1,216 s on 16 vCPUs (Intel Xeon).", "r²SCAN+rVV10 single point on a slab in our DFT code, with a search for lower electronic states, 2 runs (105 to 114 atoms): 124 to 145 s each on 16 vCPUs (AMD EPYC).", "optB88-vdW single point on a slab in our DFT code, with a search for lower electronic states, 2 runs (105 to 114 atoms): 43 to 49 s each on 16 vCPUs (AMD EPYC).", "RPBE single point on a slab in our DFT code, with a search for lower electronic states, 2 runs (105 to 114 atoms): 38 to 46 s each on 16 vCPUs (AMD EPYC).", "rev-vdW-DF2 force constants of an adsorbate by finite differences in our DFT code, 2 runs (114 atoms): 385 to 693 s each on 16 vCPUs (AMD EPYC, Intel Xeon)."]}